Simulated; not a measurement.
{"formula": "NiPt", "space_group": "I4/mmm", "property": "Bader charges", "method": {"name": "r²SCAN, with Bader's analysis of the density", "program": "our DFT code", "known_error": "In our tests on over 100 crystals, our DFT code's and VASP's mean charges of an element differed by 0.01 e in the median, and by about 0.3 e at most, in perchlorates, where our DFT code's match a calculation with all the electrons."}, "notes": ["Sites are numbered by element in the order of the structure's list, and are given only where an element's atoms differ by 0.05 e or more.", "A Bader charge is not an oxidation state: in a salt it's usually smaller, and in an alloy it also counts how the atoms share the space.", "Our own script averages the atoms' charges, and gives any maximum of the density on a bond between two like atoms of a non-metal or metalloid to those atoms.", "Electrons between the atoms, as in an electride, count as an atom's unless the density has a maximum there.", "The values leave out spin–orbit coupling.", "The remaining notes are on the crystal's structure and ground state.", "r²SCAN can give a metal moments that are too large, or that the real one lacks, and can choose the wrong order."], "caution": "The crystal's structure or ground state is in some doubt; see the notes after the results.", "values": {"mean_charges_e": {"Ni": 0.33, "Pt": -0.33}, "charges_of_unlike_sites_e": {"Ni1": 0.29, "Ni2": 0.36, "Pt1": -0.2, "Pt2": -0.46}, "mean_basin_volumes_Å3": {"Ni": 10.2, "Pt": 16.0}}, "structure": {"cell": {"a": 3.774, "c": 14.761}, "sites": [["Ni", "4d", 0, 0.5, 0.25], ["Ni", "4e", 0, 0, 0.1337], ["Pt", "4c", 0, 0.5, 0], ["Pt", "4e", 0, 0, 0.3639]], "relaxed_in": "r²SCAN", "starting_structure": "a calculated one from the Alexandria database"}, "ground_state": {"method": "r²SCAN", "program": "our DFT code", "energy_above_hull_meV_per_atom": 51, "magnetic_order": "ferromagnetic"}, "notes_on_the_results": {"notes": ["The remaining notes are on the crystal's structure and ground state.", "The crystal lies 51 meV per atom above another structure of this formula, one from the Materials Project in space group P4/mmm."]}, "run_times": {"this_property": ["Our DFT code, r²SCAN single point with Bader charges (8 atoms, 972 k-points, spin-polarised): 2.2 min on 4 vCPUs (AMD EPYC)."]}}